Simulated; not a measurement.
{"material": "amorphous Sc₀.₆Ti₀.₄O₁.₇ on SiGe", "family": "amorphous insulators on silicon, germanium and other cubic channels", "design": {"channel": "SiGe", "host": "Sc", "guest": "Ti", "share": 0.4, "nitrogen": 0}, "what": "one cell of amorphous Sc₀.₆Ti₀.₄O₁.₇", "formula": "Sc24Ti16O68", "method": "Quenched from the melt with the learned potential PET-MAD, which also gave the vibrations, and relaxed with its cell in r²SCAN (our DFT code). The gap with vibrations is from one snapshot, so its difference from the gap at rest is noisy. A gap is at Γ. It passes over one filled level for every 20 anions, and up to as many empty ones that are spread over fewer than ten atoms. The optical permittivity is from r²SCAN in VASP.", "check_against_measurements": {"summary": "This method failed its check, against internal photoemission from one group on 12 channels and photoemission from seven groups on silicon. Between channels, a change in the insulator's conduction edge over the channel's valence edge was 0.68 eV off (root mean square), where 0.5 was allowed and predicting no change gives 0.70. A change of insulator was 0.69 eV off for electrons, against 0.64, and 0.87 for holes, against 0.92. Without silica, both were about twice as far off as predicting no change. Against internal photoemission, the conduction edges of insulators other than silica lay 0.5 eV too low on silicon, on average, and 0.5 eV too high on germanium. Barriers for holes were 0.7 eV too high on average, and Al₂O₃'s and HfO₂'s on silicon 0.9 to 2.3 eV too high. Nine of the alloy channels weren't compared, SiGe among them. The channel's gap, which the barrier for electrons subtracts, is unchecked, as are the density, the permittivity and the bonds.", "properties": {}}, "caveats": ["By our own rule, a cell is partly crystallised if its cations' strongest Bragg peak is over half a perfect crystal's. Glassy ones have 0.15 to 0.4 of it, and some lie between.", "The hybrid's gaps of these glasses can miss those of real films by about 2 eV either way. Silica's is 9.9 eV against a measured 8.9 (Afanas'ev and Stesmans, 2000)."], "quench_ps": 14.4, "partly_crystallised": false, "density_g_cm3": 3.449, "optical_permittivity_zz": 4.27, "gap_ev": {"r2scan": 3.737, "hse06": 4.985, "dielectric_dependent_pbe0": 5.6, "dielectric_dependent_pbe0_with_vibrations": 5.269}, "cations": {"Sc": {"anions_around": 5.958, "median_bond_angstrom": 2.12}, "Ti": {"anions_around": 5.062, "median_bond_angstrom": 1.907}}, "largest_force_left_ev_angstrom": 0.042, "structure_from_learned_potential": {"lattice_angstrom": [[11.221, 0.0, 0.0], [0.0, 11.221, 0.0], [0.0, 0.0, 11.221]], "sites_fractional": [["O", 0.1659, 0.4732, 0.597], ["Sc", 0.6497, 0.6123, 0.8622], ["O", 0.7347, 0.5689, 0.4845], ["O", 0.0964, 0.9716, 0.0252], ["Sc", 0.4684, 0.0172, 0.7003], ["Sc", 0.2505, 0.4983, 0.7656], ["O", 0.6584, 0.9963, 0.7241], ["O", 0.7717, 0.8007, 0.6255], ["Sc", 0.2693, 0.2526, 0.2281], ["O", 0.0776, 0.5875, 0.816], ["O", 0.4558, 0.2227, 0.278], ["Ti", 0.4239, 0.7216, 0.7567], ["Sc", 0.6707, 0.9275, 0.5355], ["O", 0.0959, 0.2098, 0.0953], ["O", 0.5109, 0.3285, 0.8754], ["O", 0.2747, 0.8251, 0.0474], ["Sc", 0.4894, 0.3984, 0.333], ["Sc", 0.9344, 0.4762, 0.8531], ["O", 0.4016, 0.1246, 0.8401], ["O", 0.7331, 0.921, 0.9672], ["O", 0.2786, 0.2572, 0.5434], ["O", 0.3635, 0.88, 0.7861], ["O", 0.1739, 0.6131, 0.411], ["O", 0.4053, 0.0197, 0.0438], ["O", 0.9023, 0.4454, 0.3235], ["Sc", 0.0053, 0.0264, 0.8511], ["Ti", 0.9302, 0.8692, 0.5965], ["O", 0.8299, 0.9323, 0.2194], ["O", 0.8168, 0.2563, 0.4819], ["O", 0.5991, 0.7744, 0.8168], ["O", 0.5224, 0.1785, 0.6338], ["O", 0.0015, 0.7385, 0.9942], ["O", 0.2675, 0.4531, 0.9367], ["Sc", 0.4535, 0.7884, 0.4458], ["Ti", 0.7265, 0.8814, 0.8117], ["Ti", 0.9315, 0.9466, 0.3435], ["O", 0.6276, 0.822, 0.3956], ["O", 0.2415, 0.074, 0.2231], ["O", 0.5365, 0.7519, 0.151], ["O", 0.7367, 0.2557, 0.6895], ["Ti", 0.098, 0.0593, 0.169], ["O", 0.1207, 0.3005, 0.3233], ["Sc", 0.4029, 0.8775, 0.1669], ["Ti", 0.1873, 0.3627, 0.4722], ["O", 0.616, 0.5336, 0.0202], ["O", 0.0704, 0.888, 0.233], ["O", 0.8401, 0.6392, 0.833], ["O", 0.349, 0.2686, 0.0548], ["Ti", 0.5849, 0.5886, 0.1635], ["Sc", 0.1928, 0.2834, 0.9392], ["O", 0.4947, 0.9189, 0.5615], ["Ti", 0.5303, 0.0799, 0.3135], ["Sc", 0.3973, 0.2854, 0.7001], ["Sc", 0.1451, 0.6452, 0.5805], ["O", 0.738, 0.6554, 0.2264], ["O", 0.628, 0.158, 0.9896], ["Sc", 0.8131, 0.6109, 0.6396], ["Ti", 0.7716, 0.5285, 0.333], ["O", 0.811, 0.3617, 0.9394], ["Sc", 0.4326, 0.4547, 0.983], ["O", 0.6117, 0.0065, 0.1915], ["O", 0.9008, 0.8855, 0.7867], ["Ti", 0.9016, 0.2849, 0.6278], ["Ti", 0.0064, 0.7334, 0.8333], ["O", 0.4323, 0.5104, 0.1639], ["O", 0.8562, 0.2315, 0.1719], ["O", 0.308, 0.4039, 0.3432], ["Ti", 0.4603, 0.1612, 0.9831], ["Sc", 0.5418, 0.5299, 0.5696], ["O", 0.2264, 0.307, 0.7626], ["O", 0.1632, 0.1061, 0.8527], ["Sc", 0.7525, 0.0549, 0.0792], ["O", 0.9984, 0.0891, 0.3125], ["O", 0.5765, 0.3615, 0.4871], ["O", 0.3355, 0.7657, 0.3028], ["Sc", 0.2666, 0.9661, 0.9263], ["Sc", 0.3044, 0.5839, 0.288], ["Ti", 0.2136, 0.9009, 0.6666], ["Sc", 0.1589, 0.7819, 0.3557], ["Sc", 0.944, 0.2709, 0.3421], ["Sc", 0.68, 0.2744, 0.8597], ["O", 0.9847, 0.7122, 0.6419], ["O", 0.4667, 0.579, 0.3971], ["O", 0.4083, 0.4536, 0.6661], ["O", 0.1577, 0.6744, 0.1914], ["Sc", 0.6812, 0.8291, 0.232], ["O", 0.062, 0.9755, 0.6372], ["O", 0.4832, 0.6953, 0.6086], ["Ti", 0.6538, 0.2315, 0.5436], ["O", 0.6355, 0.0969, 0.441], ["O", 0.1301, 0.8556, 0.8183], ["O", 0.0354, 0.3675, 0.9503], ["O", 0.8479, 0.9752, 0.4887], ["Sc", 0.1471, 0.1698, 0.6619], ["O", 0.8899, 0.1198, 0.9644], ["O", 0.6628, 0.5353, 0.7082], ["O", 0.2298, 0.8154, 0.529], ["O", 0.645, 0.4523, 0.258], ["Ti", 0.9261, 0.2635, 0.0315], ["O", 0.9965, 0.8213, 0.4414], ["O", 0.9048, 0.4422, 0.6797], ["Ti", 0.1179, 0.7933, 0.0936], ["O", 0.2706, 0.6749, 0.7126], ["O", 0.4525, 0.5999, 0.8615], ["O", 0.9698, 0.1799, 0.7321], ["O", 0.2838, 0.0419, 0.6425], ["O", 0.0439, 0.2739, 0.5334], ["O", 0.4286, 0.9635, 0.3316]]}, "structure_after_r2scan": {"lattice_angstrom": [[11.205, 0.097, 0.026], [0.097, 11.266, -0.052], [0.026, -0.052, 11.185]], "sites_fractional": [["O", 0.1664, 0.4768, 0.5912], ["Sc", 0.6469, 0.6175, 0.8646], ["O", 0.7225, 0.5744, 0.489], ["O", 0.1009, 0.9745, 0.0224], ["Sc", 0.4686, 0.0169, 0.7004], ["Sc", 0.2423, 0.501, 0.7647], ["O", 0.6588, 0.9938, 0.718], ["O", 0.7715, 0.7996, 0.6254], ["Sc", 0.2689, 0.25, 0.2276], ["O", 0.073, 0.5881, 0.8162], ["O", 0.4571, 0.2183, 0.2741], ["Ti", 0.4208, 0.7218, 0.7577], ["Sc", 0.6685, 0.9229, 0.53], ["O", 0.1015, 0.2131, 0.095], ["O", 0.5065, 0.3265, 0.8763], ["O", 0.2808, 0.8295, 0.0443], ["Sc", 0.4898, 0.3935, 0.334], ["Sc", 0.9309, 0.4815, 0.8586], ["O", 0.3969, 0.1231, 0.8432], ["O", 0.7374, 0.9093, 0.957], ["O", 0.2802, 0.255, 0.5466], ["O", 0.363, 0.8809, 0.7842], ["O", 0.1759, 0.6193, 0.4026], ["O", 0.4045, 0.0227, 0.0462], ["O", 0.9088, 0.4543, 0.3586], ["Sc", 0.0022, 0.0291, 0.8594], ["Ti", 0.9337, 0.8702, 0.5923], ["O", 0.8278, 0.9246, 0.2162], ["O", 0.8162, 0.2497, 0.488], ["O", 0.5955, 0.7769, 0.8086], ["O", 0.5206, 0.1775, 0.6378], ["O", 0.0024, 0.748, 0.9899], ["O", 0.2668, 0.456, 0.9351], ["Sc", 0.4461, 0.7882, 0.4491], ["Ti", 0.7275, 0.874, 0.7968], ["Ti", 0.9313, 0.9457, 0.3376], ["O", 0.6216, 0.8164, 0.3936], ["O", 0.2361, 0.075, 0.2276], ["O", 0.5461, 0.7421, 0.1444], ["O", 0.7328, 0.2563, 0.6935], ["Ti", 0.0955, 0.0636, 0.1666], ["O", 0.1219, 0.2933, 0.3289], ["Sc", 0.4133, 0.8741, 0.1628], ["Ti", 0.189, 0.3588, 0.4737], ["O", 0.6226, 0.5234, 0.0165], ["O", 0.0721, 0.8909, 0.2281], ["O", 0.8361, 0.6467, 0.8322], ["O", 0.3474, 0.2712, 0.0553], ["Ti", 0.5933, 0.5787, 0.1615], ["Sc", 0.1921, 0.2882, 0.9413], ["O", 0.4925, 0.9203, 0.5596], ["Ti", 0.5279, 0.074, 0.3111], ["Sc", 0.3976, 0.2882, 0.7064], ["Sc", 0.1478, 0.6482, 0.5716], ["O", 0.7449, 0.6462, 0.2289], ["O", 0.6276, 0.1542, 0.9878], ["Sc", 0.8118, 0.6095, 0.6413], ["Ti", 0.7712, 0.526, 0.3427], ["O", 0.8121, 0.36, 0.9383], ["Sc", 0.4315, 0.4583, 0.9816], ["O", 0.6053, 0.9916, 0.1872], ["O", 0.9043, 0.8899, 0.7786], ["Ti", 0.8981, 0.2838, 0.6343], ["Ti", 0.0074, 0.7385, 0.8293], ["O", 0.4394, 0.5067, 0.1637], ["O", 0.8711, 0.2774, 0.1826], ["O", 0.3066, 0.4013, 0.3402], ["Ti", 0.4585, 0.1618, 0.9852], ["Sc", 0.5397, 0.5289, 0.5721], ["O", 0.2225, 0.3097, 0.7635], ["O", 0.1588, 0.1091, 0.8521], ["Sc", 0.7457, 0.0361, 0.0684], ["O", 0.9853, 0.0916, 0.3033], ["O", 0.5761, 0.3577, 0.4898], ["O", 0.3437, 0.7626, 0.2965], ["Sc", 0.2695, 0.9713, 0.9244], ["Sc", 0.3081, 0.5818, 0.2854], ["Ti", 0.2144, 0.9016, 0.6626], ["Sc", 0.1658, 0.7871, 0.3481], ["Sc", 0.9462, 0.2768, 0.3523], ["Sc", 0.6779, 0.2766, 0.8638], ["O", 0.9863, 0.7125, 0.6374], ["O", 0.461, 0.5707, 0.4011], ["O", 0.4069, 0.4554, 0.6724], ["O", 0.1636, 0.6786, 0.1838], ["Sc", 0.6847, 0.8176, 0.2332], ["O", 0.0635, 0.9737, 0.6284], ["O", 0.4802, 0.6951, 0.6086], ["Ti", 0.6521, 0.227, 0.5457], ["O", 0.6318, 0.0931, 0.4402], ["O", 0.1305, 0.8581, 0.8146], ["O", 0.0348, 0.3746, 0.9558], ["O", 0.8452, 0.9692, 0.4836], ["Sc", 0.1463, 0.1709, 0.6666], ["O", 0.8919, 0.117, 0.9866], ["O", 0.6614, 0.5366, 0.712], ["O", 0.2416, 0.8158, 0.5228], ["O", 0.6484, 0.4476, 0.2635], ["Ti", 0.9271, 0.2721, 0.0372], ["O", 0.0045, 0.8251, 0.4374], ["O", 0.9009, 0.4415, 0.6859], ["Ti", 0.1229, 0.7972, 0.0881], ["O", 0.2673, 0.6756, 0.7117], ["O", 0.4534, 0.606, 0.8682], ["O", 0.9657, 0.1773, 0.7375], ["O", 0.2826, 0.0421, 0.645], ["O", 0.0432, 0.276, 0.5411], ["O", 0.4219, 0.9645, 0.3292]]}, "run_times": ["r²SCAN and HSE06 on the channel's crystal in our DFT code (8 atoms): 40 s on 16 vCPUs (AMD EPYC).", "melt, quench and vibrations of the glass with PET-MAD, 6 runs (108 atoms): 1,281 to 2,616 s each on 4 vCPUs (AMD EPYC, Intel Xeon).", "r²SCAN relaxation of the glass in our DFT code, 6 runs (108 atoms): 129 to 663 s each on 16 vCPUs (AMD EPYC, Intel Xeon).", "levels of the glass in our DFT code, once with HSE06 and twice with dielectric-dependent PBE0, 6 runs (108 atoms): 391 to 522 s each on 16 vCPUs (AMD EPYC, Intel Xeon).", "melt and quench of the insulator on the channel with PET-MAD, 10 runs (231 atoms): 591 to 1,131 s each on 16 vCPUs (AMD EPYC, Intel Xeon).", "r²SCAN relaxation of the stack in our DFT code, 10 runs (231 atoms): 208 to 783 s each on 16 vCPUs (AMD EPYC, Intel Xeon)."]}